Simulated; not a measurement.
{"formula": "Pb2Mo(PO4)(P2O7)", "space_group": "P2_1/c", "property": "Bader charges", "method": {"name": "r²SCAN+U (U = 2.7 eV on Mo), with Bader's analysis of the density", "program": "our DFT code", "known_error": "In our tests on over 100 crystals, our DFT code's and VASP's mean charges of an element differed by 0.01 e in the median, and by about 0.3 e at most, in perchlorates, where our DFT code's match a calculation with all the electrons."}, "notes": ["Sites are numbered by element in the order of the structure's list, and are given only where an element's atoms differ by 0.05 e or more.", "A Bader charge is not an oxidation state: in a salt it's usually smaller, and in an alloy it also counts how the atoms share the space.", "Our own script averages the atoms' charges, and gives any maximum of the density on a bond between two like atoms of a non-metal or metalloid to those atoms.", "The values leave out spin–orbit coupling.", "The remaining notes are on the crystal's structure and ground state.", "The gap in r²SCAN+U may be too narrow, but a U on Mo or W can also open a gap in a crystal that is really a metal.", "r²SCAN+U can choose the wrong magnetic order, or give one to a crystal that really has none."], "caution": "The crystal's structure or ground state is in some doubt; see the notes after the results.", "values": {"mean_charges_e": {"Pb": 1.56, "Mo": 2.1, "P": 3.87, "O": -1.53}, "charges_of_unlike_sites_e": {"O1": -1.53, "O2": -1.52, "O3": -1.52, "O4": -1.53, "O5": -1.61, "O6": -1.52, "O7": -1.52, "O8": -1.52, "O9": -1.52, "O10": -1.51, "O11": -1.52}, "mean_basin_volumes_Å3": {"Pb": 21.9, "Mo": 12.6, "P": 2.8, "O": 15.1}}, "structure": {"cell": {"a": 6.584, "b": 7.077, "c": 20.091, "beta": 99.6}, "sites": [["Pb", "4e", 0.1697, 0.023, 0.2703], ["Pb", "4e", 0.1751, 0.1211, 0.5755], ["Mo", "4e", 0.4497, 0.6309, 0.6223], ["P", "4e", 0.0693, 0.1439, 0.9111], ["P", "4e", 0.3151, 0.6937, 0.4549], ["P", "4e", 0.3174, 0.5314, 0.2271], ["O", "4e", 0.0257, 0.1848, 0.4513], ["O", "4e", 0.13, 0.5526, 0.6256], ["O", "4e", 0.1741, 0.6715, 0.9113], ["O", "4e", 0.1797, 0.6789, 0.2522], ["O", "4e", 0.1814, 0.5057, 0.4656], ["O", "4e", 0.1869, 0.1441, 0.7037], ["O", "4e", 0.2227, 0.1809, 0.863], ["O", "4e", 0.3925, 0.7352, 0.026], ["O", "4e", 0.409, 0.6008, 0.1645], ["O", "4e", 0.4934, 0.516, 0.7194], ["O", "4e", 0.495, 0.6309, 0.4208]], "relaxed_in": "r²SCAN+U (U = 2.7 eV on Mo)", "starting_structure": "a measured one from the Crystallography Open Database"}, "ground_state": {"method": "r²SCAN+U", "program": "our DFT code", "energy_above_hull_meV_per_atom": 0, "magnetic_order": "antiferromagnetic"}, "notes_on_the_results": {"notes": ["The remaining notes are on the crystal's structure and ground state.", "The ground state's band edges weren't searched for again with spin–orbit coupling, so its gap with that may be too wide."]}, "run_times": {"this_property": ["Our DFT code, r²SCAN+U single point with Bader charges (68 atoms, 48 k-points, spin-polarised): 7.0 min on 16 vCPUs (AMD EPYC)."]}}